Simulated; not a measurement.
{"formula": "Sr3LaTe4", "space_group": "Cmmm", "property": "orbital make-up of the electronic states", "method": {"name": "r²SCAN+rVV10, with Löwdin's projections of the states", "program": "our DFT code", "known_error": "In our tests on 61 crystals, our DFT code and VASP agreed within 0.05 eV on a centre and 1 point on a share nine times in ten, but another choice of orbitals often changes a share by 10 to 60% of itself, and typically moves a centre by 0.1 eV, or by 0.3 for an early metal's d and 0.7 for a metal's p."}, "notes": ["Our DFT code projects the states on free atoms' orbitals, made orthogonal by Löwdin's method, and our own script averages over energy, so counts and shares are approximate.", "A shell's centre is the mean energy of the middle 80% of its filled states, over all its element's atoms, and its marks are the means around their 10% and 90% points. Its count includes its share of the bonds, so a formally empty shell has one too.", "Energies are from the Fermi level, and states are counted down to −12 eV, or −17 for La 5d, Te 5s and Te 5p. A shell may have gaps between its marks, so its centre is a mean and needn't be a level. Weight in a distant band can pull a mark far out, and the centre too.", "Densities of states are of both spins, and are converged to about 5%, except beside narrow peaks and in dips. Those at the Fermi level are averaged over about 0.1 eV, so beside a steep edge they take in its tail.", "The rest of the states lies in shells that aren't named, such as most elements' outer s, or in no orbital, as between the atoms. Most metals' empty p shells aren't projected on, so their neighbours' counts and shares take in part of that weight.", "The empty d shell of Sr is projected on for the shares, and not for the counts.", "The d shells of Sr and La are wide enough to take in part of the neighbours' states, so their weight in the filled states and at the Fermi level can be too high.", "The f shell of La is empty in the free atom, so its count is mixed in from other states, and its weight in the filled states and at the Fermi level depends much on the projection.", "These states are calculated without spin–orbit coupling, which would split Te 5p."], "values": {"filled_shells": {"La 5d": {"electrons_per_atom": 2.1, "centre_eV": null, "lower_mark_eV": null, "upper_mark_eV": -0.2}, "La 4f": {"electrons_per_atom": 0.2, "centre_eV": -2.78, "lower_mark_eV": -4.0, "upper_mark_eV": -0.1}, "Te 5s": {"electrons_per_atom": 1.8, "centre_eV": -12.11, "lower_mark_eV": -12.3, "upper_mark_eV": -12.0}, "Te 5p": {"electrons_per_atom": 5.1, "centre_eV": -3.72, "lower_mark_eV": -4.7, "upper_mark_eV": -3.0}}, "states_at_the_fermi_level_per_eV_per_atom": 0.31, "mean_states_per_eV_per_atom_in_ranges_from_the_fermi_level": {"−1.5 to 0 eV": 0.083, "−0.3 to 0 eV": 0.26, "0 to 0.3 eV": 0.42, "0 to 1.5 eV": 1.56}, "shares_at_the_fermi_level_percent": {"La 5d": 46, "Sr 4d": 37, "La 4f": 6, "Te 5p": 6, "the rest": 5}, "states_at_the_fermi_level_per_eV_per_atom_of_its_element": {"Sr 4d": 0.3, "La 5d": 1.13, "La 4f": 0.16, "Te 5s": 0.002, "Te 5p": 0.038}}, "structure": {"cell": {"a": 9.352, "b": 13.191, "c": 4.646}, "sites": [["Sr", "2a", 0, 0, 0], ["Sr", "4f", 0.25, 0.25, 0.5], ["La", "2b", 0.5, 0, 0], ["Te", "4h", 0.2537, 0, 0.5], ["Te", "4i", 0, 0.2524, 0]], "relaxed_in": "r²SCAN+rVV10", "starting_structure": "a calculated one from the Alexandria database"}, "ground_state": {"method": "r²SCAN+rVV10", "program": "our DFT code", "energy_above_hull_meV_per_atom": 33, "magnetic_order": "none"}, "notes_on_the_results": {"notes": ["Part of La 5d lies far down, among the s bands, which pull its lower mark down to −9.0 eV, and can pull its centre too, which comes out at −3.35 eV, so neither is given as a value.", "Within 1.5 eV of the Fermi level the density of states, per eV and atom and averaged over about 0.1 eV, is highest (5.61) at +0.95 eV. It stays above half of that from +0.83 to +1.13 eV. Unaveraged, it is under 0.002, as in a gap or a very light band, from about −2.39 to −0.74 eV."]}, "run_times": {"this_property": ["Our DFT code, r²SCAN+rVV10 single point with density of states, 2 runs (8 atoms, 200 k-points, 1,134-point k-mesh for the density of states): 33 to 38 s each on 16 vCPUs (AMD EPYC).", "Of these, the runs added for the analysis of the shells (methods run: r²SCAN+rVV10) used 10 vCPU-minutes.", "Of these, the runs added for the analysis of the Fermi level (methods run: r²SCAN+rVV10) used 8.8 vCPU-minutes.", "A calculation may also rest on runs that weren't added for it."]}}